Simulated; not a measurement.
{"material": "Ti on 3C-SiC(001)", "family": "contacts to silicon carbide", "design": {"semiconductor": "3C-SiC", "face": "(001)", "contact": "Ti"}, "name": "Ti on 3C-SiC(001)", "semiconductor": "3C-SiC", "semiconductor_face": "(001)", "contact": "Ti", "contact_structure": "hcp", "contact_space_group": "P6_3/mmc", "spin": "none, so any magnetic order is left out", "terminating_element": null, "segregated_element": null, "method": "Periodic cells of alternating semiconductor and contact, each with two interfaces and its own orientation of the contact, which takes the strain. The learned potential PET-MAD chose each cell's endings and arrangement. Our DFT code then relaxed all but the semiconductor's middle in r²SCAN (PAW, 480 eV). A barrier joins r²SCAN's Fermi level to the bulk's HSE06 band edges through the electrostatic potential in that middle, with spin–orbit coupling in the valence edge. It and the interface energy are means of the cell's two interfaces. The interface energy is against the bulk semiconductor and the strained contact, whose strain energy is the learned potential's, at the chemical potentials given, which are in the middle of any range that is left free, and against the pure element for any added atoms. That with no reservoir has each cell at the potentials that favour it least, of those that the two crystals allow. A relaxation has settled once its forces are under 0.12 eV/Å and the next step promises under 0.03 eV, or once they are under 0.35 eV/Å and two steps have gained under 0.03 eV.", "check_against_measurements": {"summary": "This method failed its comparison with measurements on such contacts. Against 8 published barriers of cleanly laid or reacted contacts on bare 6H-SiC, it was 0.39 eV off (root mean square), and 0.18 eV too high on average. Seven more, on oxygen-covered 3C-SiC, were 0.71 eV too low. Over all 15, the difference between two contacts was 0.51 eV off, which is worse than the 0.41 eV of predicting none, and had the right sign in only 12 of 23 pairs that differ by 0.2 eV or more. Most compounds, and interface energies, are unchecked. The calculated gaps are 0.11 to 0.14 eV under the measured ones in Hara's thesis (Kyoto University). So these values are this method's, and aren't known to be a real contact's.", "properties": {}}, "notes": ["every interface is clean and at 0 K; the search lets the outer 3 to 4 Å of each crystal mix, which for a reactive metal can take up most or all of the contact, as that may be only 11 Å thick", "the search is short and can miss the lowest arrangement, and the barriers have no image lowering or band bending", "the k-mesh is shifted to leave out the zone's centre, so states at a band's very edge aren't sampled; a negative barrier means that the Fermi level lies in the band, and its size is rough", "VASP supplied the band edges' small steps from the k-mesh to the true extrema, and the spin–orbit shift"], "caution": "Some of these results are doubtful; see the notes after them.", "electron_barrier_eV": 0.19, "hole_barrier_eV": 2.03, "hse06_band_gap_eV": 2.22, "interface_energy_J_per_m2": 0.36, "interface_energy_with_no_reservoir_J_per_m2": 0.41, "values_are": "means over the cells", "cells_without_a_result": 0, "barrier_standard_error_eV": 0.27, "barrier_standard_error_is": "from the 0.27 eV by which such a contact's cells usually scatter", "chemical_potentials_against_the_elements_eV": {"Si": -0.36, "C": -0.36, "Ti": 0.0}, "cells": [{"contact_face": "(10-10)", "contact_strains_percent": [4.9, -0.5], "area_angstrom2": 56.9, "formula": "C61Si60Ti49", "electron_barrier_eV": 0.19, "hole_barrier_eV": 2.03, "interface_energy_J_per_m2": 0.36, "k_mesh": [4, 4, 1], "largest_force_eV_per_angstrom": 0.09, "relaxation_settled": true, "thickest_mixed_layer_angstrom": 1.8, "contact_atoms": 49, "contact_atoms_over_3.6_angstrom_from_the_semiconductors": 29, "structure_from_the_learned_potential": {"lattice_angstrom": [[6.157, 0.0, 0.0], [0.0, 9.236, 0.0], [3.042, -0.77, 36.806]], "species": ["Ti", "Ti", "Ti", "Ti", "Ti", "Ti", "Ti", "Ti", "Ti", "Ti", "Ti", "Ti", "Ti", "Ti", "Ti", "Ti", "C", "C", "C", "C", "C", "C", "Ti", "Si", "Si", "Si", "Si", "Si", "Si", "C", "C", "C", "C", "C", "C", "Si", "Si", "Si", "Si", "Si", "Si", "C", "C", "C", "C", "C", "C", "Si", "Si", "Si", "Si", "Si", "Si", "C", "C", "C", "C", "C", "C", "Si", "Si", "Si", "Si", "Si", "Si", "C", "C", "C", "C", "C", "C", "Si", "Si", "Si", "Si", "Si", "Si", "C", "C", "C", "C", "C", "C", "Si", "Si", "Si", "Si", "Si", "Si", "C", "C", "C", "C", "C", "C", "Si", "Si", "Si", "Si", "Si", "Si", "C", "C", "C", "C", "C", "C", "Si", "Si", "Si", "Si", "Si", "Si", "C", "C", "C", "C", "C", "C", "Si", "Si", "Si", "Si", "Si", "Si", "C", "C", "C", "C", "C", "C", "Si", "Si", "Si", "Si", "Si", "Si", "Ti", "Ti", "Ti", "Ti", "Ti", "Ti", "Ti", "Ti", "C", "Ti", "Ti", "Ti", "Ti", "Ti", "Ti", "Ti", "Ti", "Ti", "Ti", "Ti", "Ti", "Ti", "Ti", "Ti", "Ti", "Ti", "Ti", "Ti", "Ti", "Ti", "Ti", "Ti", "Ti"], "cartesian_positions_angstrom": [[3.07, 9.196, -13.836], [6.15, 9.195, -13.825], [6.138, 4.584, -13.539], [3.099, 4.584, -13.545], [1.535, 6.883, -13.133], [4.602, 6.909, -13.111], [1.526, 2.29, -13.021], [4.6, 2.241, -12.996], [1.541, 9.165, -11.457], [4.616, 9.139, -11.339], [4.616, 4.46, -10.952], [1.539, 4.528, -10.881], [3.124, 6.895, -10.73], [6.109, 6.896, -10.732], [3.064, 2.071, -10.527], [0.013, 2.072, -10.531], [0.062, 9.086, -9.942], [3.013, 9.086, -9.94], [4.617, 6.098, -9.374], [1.537, 6.11, -9.344], [4.617, 2.917, -9.286], [1.539, 2.952, -9.287], [1.536, 8.098, -8.833], [6.102, 6.06, -8.242], [3.132, 6.062, -8.24], [0.003, 3.066, -8.166], [3.076, 3.068, -8.166], [5.724, 0.106, -8.141], [3.506, 0.108, -8.138], [3.054, 7.69, -7.144], [0.022, 7.69, -7.145], [6.154, 4.604, -7.094], [3.079, 4.605, -7.093], [6.147, 1.564, -7.037], [3.088, 1.566, -7.035], [4.618, 7.69, -6.028], [1.539, 1.523, -5.995], [1.538, 4.613, -5.998], [4.617, 4.616, -5.99], [1.539, 7.704, -5.977], [4.618, 1.569, -5.939], [1.539, 3.075, -4.912], [1.539, 6.154, -4.917], [1.539, -0.004, -4.902], [4.618, 3.1, -4.885], [4.618, 6.163, -4.923], [4.617, -0.01, -4.913], [3.079, 0.0, -3.81], [3.079, 3.079, -3.81], [3.079, 6.157, -3.81], [6.157, 0.0, -3.81], [6.157, 3.079, -3.81], [6.157, 6.157, -3.81], [3.079, 1.539, -2.721], [3.079, 4.618, -2.721], [3.079, 7.696, -2.721], [6.157, 1.539, -2.721], [6.157, 4.618, -2.721], [6.157, 7.696, -2.721], [4.618, 7.696, -1.633], [4.618, 1.539, -1.633], [4.618, 4.618, -1.633], [1.539, 7.696, -1.633], [1.539, 1.539, -1.633], [1.539, 4.618, -1.633], [4.618, 0.0, -0.544], [4.618, 3.079, -0.544], [4.618, 6.157, -0.544], [1.539, 0.0, -0.544], [1.539, 3.079, -0.544], [1.539, 6.157, -0.544], [0.0, 6.157, 0.544], [0.0, 0.0, 0.544], [0.0, 3.079, 0.544], [3.079, 6.157, 0.544], [3.079, 0.0, 0.544], [3.079, 3.079, 0.544], [0.0, 7.696, 1.633], [0.0, 1.539, 1.633], [0.0, 4.618, 1.633], [3.079, 7.696, 1.633], [3.079, 1.539, 1.633], [3.079, 4.618, 1.633], [1.539, 4.618, 2.721], [1.539, 7.696, 2.721], [1.539, 1.539, 2.721], [4.618, 4.618, 2.721], [4.618, 7.696, 2.721], [4.618, 1.539, 2.721], [1.539, 6.157, 3.81], [1.539, 0.0, 3.81], [1.539, 3.079, 3.81], [4.618, 6.157, 3.81], [4.618, 0.0, 3.81], [4.618, 3.079, 3.81], [3.079, 3.075, 4.896], [3.079, 6.157, 4.899], [3.079, 0.0, 4.895], [6.158, 3.074, 4.893], [6.158, 6.156, 4.896], [6.157, 0.001, 4.893], [6.157, 4.61, 5.987], [0.0, 7.7, 5.987], [0.0, 1.537, 5.991], [3.078, 1.536, 5.994], [3.079, 4.611, 5.993], [3.079, 7.702, 5.996], [4.622, 4.604, 7.072], [1.536, 4.604, 7.071], [4.624, 7.703, 7.074], [4.62, 1.534, 7.077], [1.534, 7.703, 7.074], [1.538, 1.534, 7.077], [4.624, 6.153, 8.152], [1.534, 6.153, 8.152], [4.62, 3.064, 8.184], [1.537, 3.065, 8.183], [4.627, 0.005, 8.188], [1.531, 0.004, 8.188], [3.079, 6.146, 9.209], [6.157, 6.155, 9.231], [3.08, 9.229, 9.255], [3.079, 3.062, 9.26], [6.158, 3.063, 9.265], [6.158, 0.016, 9.287], [3.08, 7.687, 10.315], [6.156, 4.599, 10.331], [3.078, 4.603, 10.32], [3.08, 1.522, 10.347], [6.155, 7.708, 10.351], [0.0, 1.557, 10.444], [1.559, 7.341, 11.358], [1.544, 4.96, 11.356], [4.613, 4.958, 11.357], [4.6, 7.335, 11.368], [1.608, 1.494, 11.537], [4.551, 1.495, 11.538], [0.005, 3.319, 12.559], [6.157, 8.836, 12.717], [3.078, 3.553, 12.898], [3.077, 8.76, 12.937], [1.552, 6.156, 13.677], [4.639, 6.127, 13.694], [1.467, 1.517, 14.097], [4.707, 1.518, 14.096], [3.07, 4.946, 14.447], [1.487, 3.856, 15.44], [4.585, 3.834, 15.486], [1.417, 8.471, 15.512], [4.628, 8.472, 15.504], [3.065, 6.188, 16.169], [6.132, 6.172, 16.283], [3.055, 1.537, 16.389], [6.137, 1.559, 16.517], [6.109, 3.868, 18.112], [6.08, 8.428, 18.079], [3.003, 3.847, 18.057], [3.013, 8.438, 18.035], [4.547, 6.134, 18.773], [4.55, 1.556, 18.875], [1.505, 6.144, 18.768], [1.502, 1.54, 18.881], [4.547, 3.841, 20.64], [4.544, 8.442, 20.533], [1.502, 3.842, 20.617], [1.489, 8.44, 20.538], [3.016, 6.121, 21.256], [3.01, 1.553, 21.34], [6.103, 6.117, 21.232], [6.103, 1.559, 21.32]]}, "structure_relaxed_in_r2scan": {"lattice_angstrom": [[6.157, 0.0, 0.0], [0.0, 9.236, 0.0], [3.06, -0.7, 36.862]], "species": ["Ti", "Ti", "Ti", "Ti", "Ti", "Ti", "Ti", "Ti", "Ti", "Ti", "Ti", "Ti", "Ti", "Ti", "Ti", "Ti", "C", "C", "C", "C", "C", "C", "Ti", "Si", "Si", "Si", "Si", "Si", "Si", "C", "C", "C", "C", "C", "C", "Si", "Si", "Si", "Si", "Si", "Si", "C", "C", "C", "C", "C", "C", "Si", "Si", "Si", "Si", "Si", "Si", "C", "C", "C", "C", "C", "C", "Si", "Si", "Si", "Si", "Si", "Si", "C", "C", "C", "C", "C", "C", "Si", "Si", "Si", "Si", "Si", "Si", "C", "C", "C", "C", "C", "C", "Si", "Si", "Si", "Si", "Si", "Si", "C", "C", "C", "C", "C", "C", "Si", "Si", "Si", "Si", "Si", "Si", "C", "C", "C", "C", "C", "C", "Si", "Si", "Si", "Si", "Si", "Si", "C", "C", "C", "C", "C", "C", "Si", "Si", "Si", "Si", "Si", "Si", "C", "C", "C", "C", "C", "C", "Si", "Si", "Si", "Si", "Si", "Si", "Ti", "Ti", "Ti", "Ti", "Ti", "Ti", "Ti", "Ti", "C", "Ti", "Ti", "Ti", "Ti", "Ti", "Ti", "Ti", "Ti", "Ti", "Ti", "Ti", "Ti", "Ti", "Ti", "Ti", "Ti", "Ti", "Ti", "Ti", "Ti", "Ti", "Ti", "Ti", "Ti"], "cartesian_positions_angstrom": [[3.083, 9.154, -13.808], [6.152, 9.184, -13.809], [6.149, 4.533, -13.571], [3.084, 4.564, -13.585], [1.526, 6.885, -13.105], [4.627, 6.887, -13.098], [1.552, 2.24, -13.015], [4.603, 2.208, -13.006], [1.539, 9.201, -11.419], [4.619, 9.172, -11.314], [4.615, 4.527, -10.892], [1.543, 4.572, -10.885], [3.107, 6.936, -10.743], [6.127, 6.936, -10.734], [3.061, 2.153, -10.56], [0.015, 2.162, -10.573], [0.07, 9.098, -9.924], [3.008, 9.1, -9.923], [4.618, 6.098, -9.373], [1.54, 6.061, -9.346], [4.618, 2.915, -9.266], [1.54, 2.937, -9.268], [1.54, 8.086, -8.827], [6.106, 6.059, -8.257], [3.13, 6.058, -8.258], [0.005, 3.061, -8.171], [3.074, 3.062, -8.168], [5.729, 0.107, -8.12], [3.508, 0.107, -8.12], [3.058, 7.684, -7.132], [0.022, 7.684, -7.131], [6.154, 4.605, -7.089], [3.083, 4.606, -7.088], [6.156, 1.567, -7.025], [3.08, 1.567, -7.024], [4.618, 7.682, -6.03], [1.539, 1.529, -5.984], [1.539, 4.613, -6.005], [4.618, 4.616, -5.998], [1.54, 7.698, -5.981], [4.618, 1.566, -5.941], [1.539, 3.078, -4.899], [1.539, 6.153, -4.909], [1.539, -0.006, -4.895], [4.618, 3.098, -4.879], [4.618, 6.161, -4.914], [4.618, -0.015, -4.911], [3.079, 0.0, -3.81], [3.079, 3.079, -3.81], [3.079, 6.157, -3.81], [6.157, 0.0, -3.81], [6.157, 3.079, -3.81], [6.157, 6.157, -3.81], [3.079, 1.539, -2.721], [3.079, 4.618, -2.721], [3.079, 7.696, -2.721], [6.157, 1.539, -2.721], [6.157, 4.618, -2.721], [6.157, 7.696, -2.721], [4.618, 7.696, -1.633], [4.618, 1.539, -1.633], [4.618, 4.618, -1.633], [1.539, 7.696, -1.633], [1.539, 1.539, -1.633], [1.539, 4.618, -1.633], [4.618, 0.0, -0.544], [4.618, 3.079, -0.544], [4.618, 6.157, -0.544], [1.539, 0.0, -0.544], [1.539, 3.079, -0.544], [1.539, 6.157, -0.544], [0.0, 6.157, 0.544], [0.0, 0.0, 0.544], [0.0, 3.079, 0.544], [3.079, 6.157, 0.544], [3.079, 0.0, 0.544], [3.079, 3.079, 0.544], [0.0, 7.696, 1.633], [0.0, 1.539, 1.633], [0.0, 4.618, 1.633], [3.079, 7.696, 1.633], [3.079, 1.539, 1.633], [3.079, 4.618, 1.633], [1.539, 4.618, 2.721], [1.539, 7.696, 2.721], [1.539, 1.539, 2.721], [4.618, 4.618, 2.721], [4.618, 7.696, 2.721], [4.618, 1.539, 2.721], [1.539, 6.157, 3.81], [1.539, 0.0, 3.81], [1.539, 3.079, 3.81], [4.618, 6.157, 3.81], [4.618, 0.0, 3.81], [4.618, 3.079, 3.81], [3.078, 3.078, 4.905], [3.078, 6.158, 4.907], [3.078, 0.004, 4.904], [6.157, 3.077, 4.898], [6.157, 6.16, 4.902], [6.157, 0.005, 4.898], [6.158, 4.613, 5.986], [0.001, 7.705, 5.986], [0.0, 1.541, 5.991], [3.078, 1.54, 6.0], [3.078, 4.615, 6.001], [3.077, 7.702, 6.0], [4.628, 4.609, 7.084], [1.529, 4.608, 7.085], [4.627, 7.712, 7.082], [4.623, 1.542, 7.09], [1.53, 7.712, 7.086], [1.533, 1.543, 7.091], [4.64, 6.162, 8.153], [1.517, 6.16, 8.155], [4.626, 3.072, 8.187], [1.531, 3.073, 8.19], [4.626, 0.011, 8.188], [1.531, 0.012, 8.19], [3.079, 6.159, 9.183], [6.156, 6.163, 9.276], [3.079, 9.247, 9.27], [3.08, 3.074, 9.271], [6.156, 3.068, 9.299], [6.156, 0.016, 9.302], [3.08, 7.684, 10.278], [6.158, 4.602, 10.384], [3.079, 4.636, 10.278], [3.08, 1.542, 10.37], [6.158, 7.718, 10.389], [0.002, 1.544, 10.445], [1.601, 7.361, 11.402], [1.59, 4.954, 11.399], [4.568, 4.953, 11.399], [4.557, 7.36, 11.404], [1.598, 1.52, 11.568], [4.562, 1.519, 11.568], [-0.0, 3.425, 12.724], [6.157, 8.804, 12.749], [3.074, 3.485, 13.111], [3.077, 8.816, 13.143], [1.562, 6.167, 13.718], [4.596, 6.158, 13.722], [1.392, 1.517, 14.132], [4.762, 1.518, 14.132], [3.071, 4.967, 14.562], [1.499, 3.877, 15.54], [4.628, 3.874, 15.554], [1.436, 8.521, 15.606], [4.696, 8.52, 15.597], [3.072, 6.235, 16.258], [6.147, 6.231, 16.321], [3.07, 1.571, 16.307], [6.144, 1.6, 16.6], [6.14, 3.914, 18.158], [6.128, 8.432, 18.157], [3.051, 3.8, 18.115], [3.063, 8.499, 18.089], [4.548, 6.154, 18.846], [4.639, 1.562, 18.923], [1.576, 6.164, 18.841], [1.478, 1.554, 18.921], [4.589, 3.874, 20.689], [4.571, 8.48, 20.61], [1.513, 3.87, 20.676], [1.533, 8.483, 20.612], [3.053, 6.149, 21.365], [3.054, 1.592, 21.373], [6.133, 6.17, 21.296], [6.132, 1.58, 21.414]]}}], "notes_on_the_results": {"notes": ["in its cell the two crystals have mixed, so the interface isn't abrupt: the barrier there is that of the mixed layer found, and not of the contact's own crystal and face, and the interface energy includes the heat of that reaction, as far as this thin cell and short search let it go"]}, "run_times": ["structure search with the learned potential PET-MAD, 2 runs (170 to 212 atoms): 645 to 1,189 s each on 16 vCPUs (AMD EPYC, Intel Xeon).", "r²SCAN relaxation in our DFT code (170 atoms): 247 s on 16 vCPUs (AMD EPYC).", "r²SCAN single point in our DFT code (170 atoms): 1,018 s on 16 vCPUs (AMD EPYC)."]}